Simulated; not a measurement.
{"material": "amorphous La₀.₇Ta₀.₃O₁.₈ on Ge", "family": "amorphous insulators on silicon, germanium and other cubic channels", "design": {"channel": "Ge", "host": "La", "guest": "Ta", "share": 0.3, "nitrogen": 0}, "what": "one periodic stack of amorphous La₀.₇Ta₀.₃O₁.₈ and Ge(001), with two interfaces", "formula": "La28Ta12Ge88O88", "method": "A stack is periodic, with two abrupt interfaces on Ge(001), and has no native oxide, interlayer, hydrogen or fixed charge. The insulator has just enough extra anions to take the electrons of the faces' cut bonds. The insulator was melted and quenched between the faces by the learned potential PET-MAD, with every mass set to 25 u, under restraints that keep the channel whole, its back bonds free of anions, the anions apart and the film unpolarised. Then r²SCAN relaxed it for up to about eight steps at one k-point, with the channel's inner planes held, and lined up the two sides by the potentials at their atoms. The insulator's edges are medians over 6 cells of the glass alone, which PET-MAD quenched and r²SCAN relaxed. They are from PBE0 with 1/ε∞ of exact exchange, in one snapshot of PET-MAD's zero-point and 300 K vibrations. The channel's edges are HSE06's at r²SCAN's lattice, with the valence edge raised as spin–orbit coupling raises r²SCAN's. The code is our DFT code, but for the channel's lattice and spin–orbit shift and the glass's ε∞, which are VASP's.", "check_against_measurements": {"summary": "This method failed its check, against internal photoemission from one group on 12 channels and photoemission from seven groups on silicon. Between channels, a change in the insulator's conduction edge over the channel's valence edge was 0.68 eV off (root mean square), where 0.5 was allowed and predicting no change gives 0.70. A change of insulator was 0.69 eV off for electrons, against 0.64, and 0.87 for holes, against 0.92. Without silica, both were about twice as far off as predicting no change. Against internal photoemission, the conduction edges of insulators other than silica lay 0.5 eV too low on silicon, on average, and 0.5 eV too high on germanium. Barriers for holes were 0.7 eV too high on average, and Al₂O₃'s and HfO₂'s on silicon 0.9 to 2.3 eV too high. Nine of the alloy channels weren't compared, SiGe among them. The channel's gap, which the barrier for electrons subtracts, is unchecked, as are the density, the permittivity and the bonds.", "properties": {}}, "caveats": ["The potential feels no long-range field, and it sets where the ions near the interface end up, and so the interface's dipole. Melting eight pairs again in r²SCAN moved their mean barriers by up to 0.7 eV, and the standard errors leave that out.", "A stack has a gap if r²SCAN gives it over 0.3 eV at its one k-point. The others are averaged in, and the mean is unsound if they are the majority.", "By our own rule, a cell is partly crystallised if its cations' strongest Bragg peak is over half a perfect crystal's. Glassy ones have 0.15 to 0.4 of it, and some lie between.", "The hybrid's gaps of these glasses can miss those of real films by about 2 eV either way. Silica's is 9.9 eV against a measured 8.9 (Afanas'ev and Stesmans, 2000)."], "against_photoemission": "This very pair wasn't compared. In the check's Hf₂La₂O₇ on Ge, the insulator's conduction edge over the channel's valence edge is 0.71 eV above one group's measured value, and the barrier for holes is 0.65 eV below what follows from that group's gap of the insulator. This design may miss by another amount.", "this_stack": {"electron_barrier_ev": 2.396, "hole_barrier_ev": 2.656, "r2scan_gap_at_one_k_point_ev": 0.985}, "mean_of_all_stacks": {"electron_barrier_ev": 2.734, "hole_barrier_ev": 2.319, "percent_with_a_gap": 80.0}, "partly_crystallised": false, "strongest_bragg_peak_of_the_cations": 0.238, "mean_atom_of_the_channel_faces": {"bonds_to_insulator_anions": 2.062, "bonds_to_insulator_cations": 0.0, "bonds_along_the_face": 0.0, "share_with_under_four_bonds": 0.0}, "largest_force_left_ev_angstrom": 0.074, "quench_ps": 13.8, "structure_from_learned_potential": {"lattice_angstrom": [[11.361, 0.0, 0.0], [0.0, 11.361, 0.0], [0.0, 0.0, 32.988]], "sites_fractional": [["Ge", 0.9914, 0.9748, 0.4318], ["Ge", 0.2778, 0.2706, 0.4325], ["Ge", 0.0164, 0.5185, 0.4365], ["Ge", 0.237, 0.7438, 0.4293], ["Ge", 0.5208, 0.0258, 0.4304], ["Ge", 0.7399, 0.2289, 0.4267], ["Ge", 0.4864, 0.4945, 0.4321], ["Ge", 0.7728, 0.7752, 0.4303], ["Ge", 0.1255, 0.3761, 0.3922], ["Ge", 0.3793, 0.1319, 0.3871], ["Ge", 0.124, 0.8749, 0.3855], ["Ge", 0.3762, 0.6284, 0.3878], ["Ge", 0.6258, 0.3779, 0.3893], ["Ge", 0.8802, 0.1151, 0.3878], ["Ge", 0.6285, 0.8806, 0.388], ["Ge", 0.8779, 0.6253, 0.3901], ["Ge", 0.0022, 0.2501, 0.3471], ["Ge", 0.2527, 0.0025, 0.3454], ["Ge", 0.9997, 0.7473, 0.3443], ["Ge", 0.2487, 0.4998, 0.346], ["Ge", 0.5035, 0.2549, 0.3443], ["Ge", 0.7518, 0.0005, 0.3437], ["Ge", 0.5026, 0.7529, 0.3456], ["Ge", 0.7519, 0.5016, 0.3464], ["Ge", 0.125, 0.125, 0.3013], ["Ge", 0.375, 0.375, 0.3013], ["Ge", 0.125, 0.625, 0.3013], ["Ge", 0.375, 0.875, 0.3013], ["Ge", 0.625, 0.125, 0.3013], ["Ge", 0.875, 0.375, 0.3013], ["Ge", 0.625, 0.625, 0.3013], ["Ge", 0.875, 0.875, 0.3013], ["Ge", 0.0, 0.0, 0.2583], ["Ge", 0.25, 0.25, 0.2583], ["Ge", 0.0, 0.5, 0.2583], ["Ge", 0.25, 0.75, 0.2583], ["Ge", 0.5, 0.0, 0.2583], ["Ge", 0.75, 0.25, 0.2583], ["Ge", 0.5, 0.5, 0.2583], ["Ge", 0.75, 0.75, 0.2583], ["Ge", 0.125, 0.375, 0.2152], ["Ge", 0.375, 0.125, 0.2152], ["Ge", 0.125, 0.875, 0.2152], ["Ge", 0.375, 0.625, 0.2152], ["Ge", 0.625, 0.375, 0.2152], ["Ge", 0.875, 0.125, 0.2152], ["Ge", 0.625, 0.875, 0.2152], ["Ge", 0.875, 0.625, 0.2152], ["Ge", 0.0, 0.25, 0.1722], ["Ge", 0.25, 0.0, 0.1722], ["Ge", 0.0, 0.75, 0.1722], ["Ge", 0.25, 0.5, 0.1722], ["Ge", 0.5, 0.25, 0.1722], ["Ge", 0.75, 0.0, 0.1722], ["Ge", 0.5, 0.75, 0.1722], ["Ge", 0.75, 0.5, 0.1722], ["Ge", 0.125, 0.125, 0.1291], ["Ge", 0.375, 0.375, 0.1291], ["Ge", 0.125, 0.625, 0.1291], ["Ge", 0.375, 0.875, 0.1291], ["Ge", 0.625, 0.125, 0.1291], ["Ge", 0.875, 0.375, 0.1291], ["Ge", 0.625, 0.625, 0.1291], ["Ge", 0.875, 0.875, 0.1291], ["Ge", 0.0057, 0.9946, 0.0875], ["Ge", 0.2512, 0.2526, 0.0871], ["Ge", 0.9985, 0.5026, 0.083], ["Ge", 0.249, 0.7517, 0.0822], ["Ge", 0.4944, 0.0047, 0.084], ["Ge", 0.7395, 0.2594, 0.0844], ["Ge", 0.4951, 0.5049, 0.083], ["Ge", 0.7534, 0.7448, 0.0859], ["Ge", 0.1397, 0.3846, 0.0439], ["Ge", 0.3654, 0.1323, 0.04], ["Ge", 0.1255, 0.8818, 0.0378], ["Ge", 0.3694, 0.6267, 0.0367], ["Ge", 0.6151, 0.3837, 0.0355], ["Ge", 0.8782, 0.1271, 0.0517], ["Ge", 0.6229, 0.8688, 0.0464], ["Ge", 0.8714, 0.6274, 0.0363], ["Ge", 0.0173, 0.2363, 0.0121], ["Ge", 0.2194, 0.0376, 0.994], ["Ge", 0.9811, 0.7773, 0.9931], ["Ge", 0.2454, 0.5001, 0.9869], ["Ge", 0.4593, 0.2775, 0.9929], ["Ge", 0.7692, 0.9859, 0.0124], ["Ge", 0.5194, 0.7456, 0.9968], ["Ge", 0.7248, 0.5261, 0.9891], ["O", 0.739, 0.444, 0.8475], ["La", 0.5636, 0.8515, 0.6111], ["O", 0.9742, 0.5196, 0.8929], ["O", 0.7369, 0.7812, 0.8073], ["O", 0.558, 0.8486, 0.7575], ["O", 0.3923, 0.4677, 0.8331], ["O", 0.7072, 0.0492, 0.9678], ["La", 0.453, 0.3699, 0.5261], ["Ta", 0.9832, 0.388, 0.9298], ["O", 0.2653, 0.7483, 0.8897], ["La", 0.164, 0.5961, 0.6999], ["O", 0.6127, 0.6327, 0.9717], ["La", 0.8088, 0.6298, 0.8713], ["O", 0.657, 0.847, 0.674], ["Ta", 0.8749, 0.7224, 0.7663], ["O", 0.6977, 0.2857, 0.7336], ["Ta", 0.1417, 0.6419, 0.9083], ["O", 0.6954, 0.0632, 0.8896], ["La", 0.0698, 0.4746, 0.8249], ["La", 0.8239, 0.7438, 0.5388], ["Ta", 0.5578, 0.7713, 0.8093], ["O", 0.2552, 0.9166, 0.7572], ["O", 0.2899, 0.5236, 0.5517], ["La", 0.7752, 0.2488, 0.7983], ["O", 0.6214, 0.4854, 0.6845], ["La", 0.1958, 0.8215, 0.8255], ["O", 0.0925, 0.3939, 0.6986], ["O", 0.2044, 0.5602, 0.7766], ["O", 0.893, 0.2857, 0.8961], ["O", 0.5846, 0.2857, 0.8337], ["O", 0.9288, 0.9954, 0.8985], ["O", 0.8218, 0.2852, 0.4663], ["La", 0.8082, 0.4724, 0.7152], ["O", 0.8578, 0.8776, 0.7272], ["O", 0.2523, 0.6359, 0.6304], ["O", 0.7488, 0.8223, 0.8986], ["La", 0.6807, 0.538, 0.6139], ["O", 0.0606, 0.7021, 0.8612], ["La", 0.3254, 0.3509, 0.8948], ["O", 0.5981, 0.0712, 0.5962], ["O", 0.9895, 0.5011, 0.4888], ["O", 0.2102, 0.0049, 0.6804], ["O", 0.8636, 0.8888, 0.9787], ["O", 0.7431, 0.7398, 0.603], ["O", 0.886, 0.8695, 0.4519], ["O", 0.973, 0.641, 0.7295], ["O", 0.3743, 0.9881, 0.6167], ["O", 0.2015, 0.514, 0.877], ["Ta", 0.3777, 0.603, 0.5946], ["Ta", 0.0478, 0.2704, 0.7327], ["La", 0.8356, 0.3645, 0.5279], ["O", 0.2789, 0.7868, 0.4796], ["O", 0.3741, 0.547, 0.7175], ["O", 0.852, 0.9664, 0.541], ["Ta", 0.5706, 0.4505, 0.8351], ["O", 0.5078, 0.2211, 0.9449], ["La", 0.4522, 0.6673, 0.9052], ["O", 0.123, 0.0149, 0.5638], ["O", 0.9913, 0.8398, 0.789], ["O", 0.4571, 0.0728, 0.7205], ["O", 0.1595, 0.1631, 0.7504], ["O", 0.8462, 0.5625, 0.6559], ["O", 0.7773, 0.4762, 0.9408], ["O", 0.0841, 0.7902, 0.6769], ["O", 0.1034, 0.5104, 0.958], ["La", 0.4551, 0.0262, 0.9115], ["O", 0.0834, 0.0159, 0.4713], ["O", 0.387, 0.8257, 0.6841], ["La", 0.0471, 0.9692, 0.7292], ["O", 0.0943, 0.1295, 0.9814], ["O", 0.2596, 0.2124, 0.481], ["O", 0.2852, 0.0217, 0.9467], ["O", 0.6378, 0.2784, 0.5319], ["La", 0.513, 0.3294, 0.7103], ["O", 0.6162, 0.8699, 0.5408], ["Ta", 0.7864, 0.9634, 0.9226], ["O", 0.4878, 0.8616, 0.8487], ["Ta", 0.3656, 0.5078, 0.7756], ["O", 0.7024, 0.7296, 0.4747], ["O", 0.2991, 0.5954, 0.9454], ["O", 0.0392, 0.7391, 0.9456], ["Ta", 0.4478, 0.1305, 0.6062], ["O", 0.4275, 0.6803, 0.7886], ["O", 0.9573, 0.9582, 0.6245], ["La", 0.6695, 0.9935, 0.7252], ["O", 0.4521, 0.2431, 0.6463], ["O", 0.779, 0.5395, 0.5511], ["O", 0.8951, 0.6023, 0.8057], ["O", 0.6375, 0.1217, 0.4508], ["O", 0.9558, 0.3552, 0.7704], ["O", 0.1181, 0.3054, 0.9176], ["La", 0.0672, 0.1418, 0.8745], ["O", 0.3577, 0.3455, 0.762], ["La", 0.842, 0.9578, 0.8281], ["Ta", 0.9617, 0.0373, 0.5751], ["O", 0.5074, 0.6585, 0.6316], ["O", 0.5925, 0.6353, 0.8468], ["O", 0.3881, 0.3773, 0.4486], ["O", 0.3734, 0.1635, 0.8709], ["O", 0.1846, 0.0129, 0.8358], ["O", 0.3426, 0.3738, 0.9719], ["O", 0.9087, 0.1909, 0.5707], ["O", 0.1766, 0.2903, 0.8341], ["La", 0.1807, 0.8644, 0.6249], ["O", 0.5082, 0.5493, 0.4816], ["O", 0.3914, 0.1792, 0.5559], ["O", 0.0284, 0.7417, 0.5567], ["O", 0.9319, 0.1319, 0.8211], ["O", 0.5312, 0.4462, 0.8944], ["O", 0.3962, 0.7421, 0.564], ["La", 0.6836, 0.2981, 0.909], ["O", 0.4918, 0.4774, 0.584], ["O", 0.9487, 0.1604, 0.7107], ["O", 0.4858, 0.8224, 0.9512], ["O", 0.1317, 0.6312, 0.4449], ["O", 0.4651, 0.9771, 0.478], ["O", 0.552, 0.4837, 0.7768], ["La", 0.3056, 0.1647, 0.804], ["La", 0.6667, 0.0726, 0.5269], ["La", 0.1441, 0.6356, 0.5205], ["O", 0.7189, 0.0561, 0.7872], ["La", 0.5392, 0.6797, 0.707], ["O", 0.9246, 0.3233, 0.98], ["Ta", 0.3398, 0.9591, 0.7112], ["La", 0.2515, 0.0304, 0.5067], ["O", 0.7434, 0.6627, 0.7335], ["La", 0.5016, 0.7646, 0.4979], ["La", 0.8604, 0.7672, 0.6634]]}, "structure_after_r2scan": {"lattice_angstrom": [[11.361, 0.0, 0.0], [0.0, 11.361, 0.0], [0.0, 0.0, 32.988]], "sites_fractional": [["Ge", 0.9849, 0.9738, 0.4316], ["Ge", 0.2742, 0.2685, 0.4315], ["Ge", 0.013, 0.5173, 0.4339], ["Ge", 0.232, 0.7391, 0.4288], ["Ge", 0.5112, 0.0192, 0.4283], ["Ge", 0.7335, 0.2162, 0.4297], ["Ge", 0.4814, 0.4908, 0.432], ["Ge", 0.7677, 0.7737, 0.429], ["Ge", 0.1226, 0.3738, 0.3917], ["Ge", 0.3754, 0.1313, 0.3861], ["Ge", 0.1208, 0.8745, 0.386], ["Ge", 0.3741, 0.6267, 0.3876], ["Ge", 0.6267, 0.3751, 0.3919], ["Ge", 0.8755, 0.1152, 0.3877], ["Ge", 0.6253, 0.8787, 0.3869], ["Ge", 0.8745, 0.6256, 0.3893], ["Ge", 0.9998, 0.2484, 0.3462], ["Ge", 0.2503, 0.0004, 0.3446], ["Ge", 0.9991, 0.7465, 0.3438], ["Ge", 0.2466, 0.4979, 0.3455], ["Ge", 0.504, 0.2545, 0.3445], ["Ge", 0.7503, 0.9993, 0.343], ["Ge", 0.5007, 0.7504, 0.3446], ["Ge", 0.7499, 0.4986, 0.3461], ["Ge", 0.125, 0.125, 0.3013], ["Ge", 0.375, 0.375, 0.3013], ["Ge", 0.125, 0.625, 0.3013], ["Ge", 0.375, 0.875, 0.3013], ["Ge", 0.625, 0.125, 0.3013], ["Ge", 0.875, 0.375, 0.3013], ["Ge", 0.625, 0.625, 0.3013], ["Ge", 0.875, 0.875, 0.3013], ["Ge", 0.0, 0.0, 0.2583], ["Ge", 0.25, 0.25, 0.2583], ["Ge", 0.0, 0.5, 0.2583], ["Ge", 0.25, 0.75, 0.2583], ["Ge", 0.5, 0.0, 0.2583], ["Ge", 0.75, 0.25, 0.2583], ["Ge", 0.5, 0.5, 0.2583], ["Ge", 0.75, 0.75, 0.2583], ["Ge", 0.125, 0.375, 0.2152], ["Ge", 0.375, 0.125, 0.2152], ["Ge", 0.125, 0.875, 0.2152], ["Ge", 0.375, 0.625, 0.2152], ["Ge", 0.625, 0.375, 0.2152], ["Ge", 0.875, 0.125, 0.2152], ["Ge", 0.625, 0.875, 0.2152], ["Ge", 0.875, 0.625, 0.2152], ["Ge", 0.0, 0.25, 0.1722], ["Ge", 0.25, 0.0, 0.1722], ["Ge", 0.0, 0.75, 0.1722], ["Ge", 0.25, 0.5, 0.1722], ["Ge", 0.5, 0.25, 0.1722], ["Ge", 0.75, 0.0, 0.1722], ["Ge", 0.5, 0.75, 0.1722], ["Ge", 0.75, 0.5, 0.1722], ["Ge", 0.125, 0.125, 0.1291], ["Ge", 0.375, 0.375, 0.1291], ["Ge", 0.125, 0.625, 0.1291], ["Ge", 0.375, 0.875, 0.1291], ["Ge", 0.625, 0.125, 0.1291], ["Ge", 0.875, 0.375, 0.1291], ["Ge", 0.625, 0.625, 0.1291], ["Ge", 0.875, 0.875, 0.1291], ["Ge", 0.0045, 0.9955, 0.0886], ["Ge", 0.2525, 0.2524, 0.0878], ["Ge", 0.9997, 0.5012, 0.0839], ["Ge", 0.2489, 0.7517, 0.0831], ["Ge", 0.496, 0.0028, 0.0851], ["Ge", 0.7403, 0.2573, 0.085], ["Ge", 0.4945, 0.5044, 0.0829], ["Ge", 0.754, 0.7436, 0.0863], ["Ge", 0.1437, 0.3867, 0.0448], ["Ge", 0.367, 0.1296, 0.0416], ["Ge", 0.1232, 0.8815, 0.0397], ["Ge", 0.3682, 0.6281, 0.0366], ["Ge", 0.6148, 0.38, 0.0361], ["Ge", 0.8785, 0.1266, 0.0515], ["Ge", 0.6241, 0.8687, 0.0469], ["Ge", 0.8735, 0.6253, 0.0371], ["Ge", 0.0217, 0.2377, 0.015], ["Ge", 0.2185, 0.0359, 0.9971], ["Ge", 0.9812, 0.777, 0.9955], ["Ge", 0.2497, 0.4993, 0.9867], ["Ge", 0.4581, 0.2729, 0.9944], ["Ge", 0.7719, 0.9833, 0.0133], ["Ge", 0.5208, 0.7443, 0.9976], ["Ge", 0.7248, 0.5243, 0.9922], ["O", 0.7408, 0.4429, 0.8491], ["La", 0.5651, 0.8444, 0.6084], ["O", 0.9713, 0.5213, 0.8961], ["O", 0.7382, 0.7828, 0.808], ["O", 0.5501, 0.8538, 0.7565], ["O", 0.3934, 0.4732, 0.8342], ["O", 0.7074, 0.0445, 0.9692], ["La", 0.4524, 0.3613, 0.5263], ["Ta", 0.9779, 0.3934, 0.9342], ["O", 0.262, 0.7451, 0.8899], ["La", 0.1604, 0.5834, 0.6991], ["O", 0.6129, 0.6287, 0.9755], ["La", 0.8094, 0.6316, 0.8697], ["O", 0.6576, 0.843, 0.672], ["Ta", 0.872, 0.7178, 0.7643], ["O", 0.6835, 0.2526, 0.7302], ["Ta", 0.1373, 0.6424, 0.9089], ["O", 0.6742, 0.0451, 0.8909], ["La", 0.0616, 0.4648, 0.8242], ["La", 0.8214, 0.7293, 0.5367], ["Ta", 0.5616, 0.7662, 0.8061], ["O", 0.2607, 0.927, 0.7616], ["O", 0.2852, 0.5125, 0.552], ["La", 0.7585, 0.2415, 0.7971], ["O", 0.6151, 0.4726, 0.6839], ["La", 0.1856, 0.8214, 0.8267], ["O", 0.0856, 0.3857, 0.6965], ["O", 0.2048, 0.5484, 0.7771], ["O", 0.8893, 0.2826, 0.9042], ["O", 0.5894, 0.2797, 0.843], ["O", 0.9146, 0.9889, 0.8998], ["O", 0.8136, 0.236, 0.4742], ["La", 0.7958, 0.4666, 0.7151], ["O", 0.8567, 0.8644, 0.7252], ["O", 0.2496, 0.6303, 0.6302], ["O", 0.7378, 0.8045, 0.9038], ["La", 0.6751, 0.5268, 0.6133], ["O", 0.0483, 0.7115, 0.8655], ["La", 0.318, 0.3576, 0.8949], ["O", 0.5988, 0.0649, 0.5959], ["O", 0.9818, 0.4927, 0.4858], ["O", 0.2186, 0.9986, 0.6823], ["O", 0.863, 0.8836, 0.981], ["O", 0.7386, 0.7278, 0.6005], ["O", 0.8781, 0.8695, 0.4512], ["O", 0.9636, 0.6302, 0.7277], ["O", 0.3762, 0.9762, 0.6159], ["O", 0.1905, 0.515, 0.8753], ["Ta", 0.3746, 0.5961, 0.5937], ["Ta", 0.0329, 0.2615, 0.7291], ["La", 0.8445, 0.3544, 0.5284], ["O", 0.2716, 0.7779, 0.4795], ["O", 0.3715, 0.5281, 0.7169], ["O", 0.8544, 0.9473, 0.5447], ["Ta", 0.5723, 0.4475, 0.8369], ["O", 0.508, 0.2135, 0.9476], ["La", 0.4553, 0.6668, 0.9031], ["O", 0.1274, 0.9968, 0.5648], ["O", 0.9938, 0.8351, 0.7866], ["O", 0.4615, 0.07, 0.7178], ["O", 0.1414, 0.1597, 0.7517], ["O", 0.837, 0.5559, 0.6563], ["O", 0.7791, 0.4726, 0.9451], ["O", 0.0877, 0.7834, 0.6793], ["O", 0.1047, 0.5151, 0.9607], ["La", 0.4484, 0.0266, 0.9113], ["O", 0.0726, 0.0137, 0.4723], ["O", 0.3771, 0.8126, 0.6868], ["La", 0.0467, 0.9594, 0.7244], ["O", 0.0964, 0.1309, 0.9837], ["O", 0.252, 0.2102, 0.4797], ["O", 0.2846, 0.0126, 0.9507], ["O", 0.6398, 0.2751, 0.5349], ["La", 0.5028, 0.3119, 0.7091], ["O", 0.6115, 0.87, 0.5378], ["Ta", 0.772, 0.9529, 0.923], ["O", 0.4782, 0.8442, 0.8458], ["Ta", 0.3653, 0.4949, 0.7753], ["O", 0.6983, 0.722, 0.4728], ["O", 0.3049, 0.58, 0.9426], ["O", 0.0484, 0.7416, 0.9496], ["Ta", 0.4464, 0.1203, 0.604], ["O", 0.4492, 0.6594, 0.7809], ["O", 0.9632, 0.9484, 0.6272], ["La", 0.6728, 0.9968, 0.7224], ["O", 0.4451, 0.2337, 0.6434], ["O", 0.7801, 0.524, 0.5515], ["O", 0.8997, 0.603, 0.8057], ["O", 0.6244, 0.1128, 0.451], ["O", 0.9389, 0.3441, 0.7667], ["O", 0.1142, 0.3105, 0.9219], ["La", 0.0553, 0.1442, 0.8819], ["O", 0.3531, 0.3312, 0.7649], ["La", 0.8573, 0.9575, 0.8273], ["Ta", 0.966, 0.0219, 0.5766], ["O", 0.5032, 0.6519, 0.6308], ["O", 0.594, 0.6284, 0.8449], ["O", 0.3848, 0.3728, 0.4483], ["O", 0.357, 0.1614, 0.8731], ["O", 0.1581, 0.0088, 0.8396], ["O", 0.3418, 0.3665, 0.9741], ["O", 0.9087, 0.1744, 0.5704], ["O", 0.1629, 0.2866, 0.8371], ["La", 0.1925, 0.8554, 0.627], ["O", 0.5027, 0.5446, 0.4815], ["O", 0.3898, 0.1673, 0.5532], ["O", 0.0213, 0.7238, 0.5548], ["O", 0.9147, 0.1445, 0.8289], ["O", 0.528, 0.4493, 0.8967], ["O", 0.3921, 0.7341, 0.5629], ["La", 0.6791, 0.2974, 0.9105], ["O", 0.4883, 0.4702, 0.5832], ["O", 0.9423, 0.1451, 0.7063], ["O", 0.4869, 0.8179, 0.9518], ["O", 0.1279, 0.6259, 0.4439], ["O", 0.4444, 0.9633, 0.4727], ["O", 0.5564, 0.449, 0.7786], ["La", 0.2837, 0.1557, 0.8057], ["La", 0.6826, 0.0738, 0.5279], ["La", 0.1439, 0.6252, 0.5196], ["O", 0.7289, 0.0458, 0.7854], ["La", 0.5322, 0.6724, 0.706], ["O", 0.9295, 0.3337, 0.9864], ["Ta", 0.3463, 0.9518, 0.714], ["La", 0.2464, 0.0265, 0.5052], ["O", 0.7315, 0.6533, 0.7377], ["La", 0.4964, 0.7619, 0.4965], ["La", 0.8585, 0.7604, 0.6603]]}, "definitions": "The barrier for holes is the channel's valence edge less the insulator's, and that for electrons is the insulator's conduction edge less the channel's. By our own rule, the glass's valence edge passes over one filled level for every 20 anions, which in oxides usually puts it 0.2 to 0.7 eV under the highest, and with nitrogen can put it further. Its conduction edge passes over up to as many empty levels that are spread over fewer than ten atoms.", "run_times": ["r²SCAN and HSE06 on the channel's crystal in our DFT code (8 atoms): 44 s on 16 vCPUs (Intel Xeon).", "melt, quench and vibrations of the glass with PET-MAD, 6 runs (95 atoms): 2,157 to 3,503 s each on 4 vCPUs (AMD EPYC).", "r²SCAN relaxation of the glass in our DFT code, 6 runs (95 atoms): 153 to 1,189 s each on 16 vCPUs (AMD EPYC, Intel Xeon).", "levels of the glass in our DFT code, once with HSE06 and twice with dielectric-dependent PBE0, 6 runs (95 atoms): 379 to 467 s each on 16 vCPUs (AMD EPYC, Intel Xeon).", "melt and quench of the insulator on the channel with PET-MAD, 10 runs (216 atoms): 802 to 1,340 s each on 16 vCPUs (AMD EPYC).", "r²SCAN relaxation of the stack in our DFT code, 10 runs (216 atoms): 286 to 861 s each on 16 vCPUs (AMD EPYC, Intel Xeon)."]}